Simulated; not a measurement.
{"formula": "Li8Sb2Se", "space_group": "Immm", "property": "orbital make-up of the electronic states", "method": {"name": "r²SCAN, with Löwdin's projections of the states", "program": "our DFT code", "known_error": "In our tests on 61 crystals, our DFT code and VASP agreed within 0.05 eV on a centre and 1 point on a share nine times in ten, but another choice of orbitals often changes a share by 10 to 60% of itself, and typically moves a centre by 0.1 eV, or by 0.3 for an early metal's d and 0.7 for a metal's p."}, "notes": ["Our DFT code projects the states on free atoms' orbitals, made orthogonal by Löwdin's method, and our own script averages over energy, so counts and shares are approximate.", "A shell's centre is the mean energy of the middle 80% of its filled states, over all its element's atoms, and its marks are the means around their 10% and 90% points. Its count includes its share of the bonds, so a formally empty shell has one too.", "Energies are from the valence-band top, and states are counted down to −17 eV. A shell may have gaps between its marks, so its centre is a mean and needn't be a level. Weight in a distant band can pull a mark far out, and the centre too.", "The shares of the highest filled and the lowest empty state are means over any states that are degenerate with them. Those within 0.3 eV can differ, since a flatter band nearby can outweigh that state.", "These states are calculated without spin–orbit coupling, which would split Sb 5p and Se 4p.", "The remaining notes are on the crystal's structure and ground state.", "With spin–orbit coupling a gap in r²SCAN is usually too narrow, so it needn't be nearer the real one than the gap without."], "caution": "Some of these results are doubtful; see the notes after them.", "values": {"filled_shells": {"Sb 5s": {"electrons_per_atom": 1.6, "centre_eV": -8.59, "lower_mark_eV": -9.0, "upper_mark_eV": -7.1}, "Sb 5p": {"electrons_per_atom": 4.9, "centre_eV": -1.64, "lower_mark_eV": -3.0, "upper_mark_eV": -0.6}, "Se 4p": {"electrons_per_atom": 5.3, "centre_eV": -3.25, "lower_mark_eV": -3.9, "upper_mark_eV": -1.9}}, "shares_within_0.3_eV_of_the_valence_band_top_percent": {"Sb 5p": 90, "Se 4p": 4, "the rest": 6}, "shares_within_0.3_eV_of_the_conduction_band_bottom_percent": {"Sb 5p": 6, "Sb 5s": 1, "Se 4p": 1, "the rest": 92}, "shares_of_the_highest_filled_state_percent": {"Sb 5p": 96, "the rest": 4}, "shares_of_the_lowest_empty_state_percent": {"Sb 5p": 4, "Sb 5s": 1, "the rest": 95}}, "structure": {"cell": {"a": 4.636, "b": 6.142, "c": 14.067}, "sites": [["Li", "4g", 0, 0.2561, 0], ["Li", "4i", 0, 0, 0.2011], ["Li", "8l", 0, 0.2477, 0.3569], ["Sb", "4j", 0.5, 0, 0.3265], ["Se", "2b", 0, 0.5, 0.5]], "relaxed_in": "r²SCAN", "starting_structure": "a calculated one from the Alexandria database"}, "ground_state": {"method": "r²SCAN", "program": "our DFT code", "energy_above_hull_meV_per_atom": 37, "magnetic_order": "none"}, "notes_on_the_results": {"notes": ["The rest of the states lies in shells that aren't named, such as most elements' outer s, or in no orbital, as between the atoms. At the conduction-band bottom it is so large that the named shells are a poor description. Most metals' empty p shells aren't projected on, so their neighbours' counts and shares take in part of that weight.", "The remaining notes are on the crystal's structure and ground state.", "Without spin–orbit coupling, a narrow gap in r²SCAN of a compound of Sb, Te, Hg or Tl can be too wide as well as too narrow."]}, "run_times": {"this_property": ["Our DFT code, r²SCAN single point with density of states (11 atoms, 6×6×6 k-mesh, 13×13×13 k-mesh for the density of states): 39 s on 16 vCPUs (Intel Xeon)."]}}